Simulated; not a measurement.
{"formula": "FeS2", "space_group": "Pnnm", "property": "Seebeck coefficient against doping and temperature", "of": {"carriers": "electrons"}, "method": {"name": "Boltzmann equation at a constant relaxation time, on HSE06's bands with spin–orbit coupling", "program": "The DFT code and BoltzTraP2 26.3.1", "known_error": "In our only tests with gaps over 1 eV in r²SCAN, on three oxides and TiCoSb, whose gaps reach 2.2 eV, it fell short of all 14 measured coefficients, typically by a third. Our tests had bands that were fitted to HSE06's levels at fewer k-points."}, "notes": ["Each mass is that of one parabolic band with as many electrons and the same conductivity or Seebeck coefficient.", "The values without an axis are for grains of all orientations side by side.", "While one sign of carrier conducts, the coefficient depends on how the relaxation time changes with energy, and not on its length. The second set of values has scattering in proportion to the density of states, which in doped crystals missed measurements by more, nearly always falling short, and sometimes had the wrong sign.", "Doping only moves the Fermi level in the static crystal's bands, which is crude at 10²¹ per cm³. Phonon drag and polarons are left out, and whether the crystal can be so doped or so heated isn't calculated.", "The remaining notes are on the crystal's structure and ground state.", "The gap in r²SCAN is typically 20 to 30% too narrow, by our tests."], "caution": "Some of these results are doubtful; see the notes after them.", "values": {"net_doping_per_cm3": [1e+18, 1e+19, 1e+20, 1e+21], "seebeck_coefficient_microvolt_per_K": {"300 K": [-532, -335, -156, -46], "600 K": [-632, -435, -244, -100], "900 K": [-704, -506, -313, -155]}, "seebeck_coefficient_with_scattering_by_density_of_states_microvolt_per_K": {"300 K": [-476, -280, -104, -25], "600 K": [-567, -370, -181, -43], "900 K": [-625, -427, -234, -69]}, "seebeck_coefficient_by_axis_microvolt_per_K": {"a": {"300 K": [-538, -342, -164, -49], "600 K": [-643, -445, -254, -103], "900 K": [-714, -516, -322, -160]}, "b": {"300 K": [-518, -321, -138, -49], "600 K": [-616, -418, -229, -129], "900 K": [-718, -520, -331, -206]}, "c": {"300 K": [-531, -335, -155, -42], "600 K": [-628, -431, -239, -88], "900 K": [-691, -493, -299, -134]}}, "conductivity_over_relaxation_time_1e18_per_ohm_m_s": {"300 K": [0.034, 0.34, 3.3, 24], "600 K": [0.03, 0.3, 2.9, 23], "900 K": [0.026, 0.26, 2.5, 22]}, "conductivity_over_relaxation_time_by_axis_1e18_per_ohm_m_s": {"a": {"300 K": [0.038, 0.38, 3.7, 33], "600 K": [0.036, 0.36, 3.5, 31], "900 K": [0.032, 0.32, 3.2, 29]}, "b": {"300 K": [0.017, 0.17, 1.5, 7.7], "600 K": [0.013, 0.13, 1.2, 8.5], "900 K": [0.011, 0.11, 1.0, 9.3]}, "c": {"300 K": [0.048, 0.47, 4.5, 33], "600 K": [0.041, 0.41, 4.0, 31], "900 K": [0.034, 0.34, 3.3, 27]}}, "fermi_level_above_the_conduction_band_bottom_eV": {"300 K": [-0.09, -0.03, 0.04, 0.22], "600 K": [-0.25, -0.13, 0.0, 0.2], "900 K": [-0.43, -0.26, -0.07, 0.17]}, "conductivity_mass_in_electron_masses": {"300 K": [0.82, 0.83, 0.87, 1.2], "600 K": [0.95, 0.95, 0.98, 1.2], "900 K": [1.1, 1.1, 1.1, 1.3]}, "seebeck_mass_in_electron_masses": {"300 K": [1.3, 1.3, 1.4, 1.5], "600 K": [1.5, 1.5, 1.5, 1.8], "900 K": [1.7, 1.7, 1.7, 2.1]}, "highest_power_factor_over_relaxation_time_1e10_W_per_m_K2_s": {"300 K": 8.1, "600 K": 23, "900 K": 52}, "doping_at_that_power_factor_per_cm3": {"300 K": 1e+20, "600 K": 1e+21, "900 K": 1e+21}, "seebeck_coefficient_at_that_power_factor_microvolt_per_K": {"300 K": -131, "600 K": -100, "900 K": -155}, "gap_of_these_bands_eV": 2.23}, "structure": {"cell": {"a": 4.431, "b": 5.401, "c": 3.379}, "sites": [["Fe", "2a", 0, 0, 0], ["S", "4g", 0.201, 0.3778, 0]], "relaxed_in": "r²SCAN", "starting_structure": "a measured one from the Crystallography Open Database"}, "ground_state": {"method": "r²SCAN", "program": "dft", "energy_above_hull_meV_per_atom": 0, "magnetic_order": "none"}, "notes_on_the_results": {"notes": ["HSE06's levels were calculated at every k-point. A rough fit to them, from r²SCAN's bands, served only to choose the first of those k-points.", "The bands have a gap of 2.23 eV, against a gap of 1.32 eV in r²SCAN with spin–orbit coupling.", "Within 0.3 eV of their bottom, the conduction bands have minima at a point near k = (0, 0.31, 0) (2 valleys). Here k is in the reciprocal axes of the conventional cell. Valleys with a barrier of under 15 meV between them count as one. Where two bands cross, the interpolation can make the crossing look like a valley.", "The sums count the calculated bands' states within 1.2 eV of the band edges, with BoltzTraP2's limit on the Fermi function's argument (fd._FD_XMAX) set to 60. For the second set, our script finds the mean squared velocity at each energy in bins of 0.005 meV, on up to eight randomly shifted k-meshes.", "BoltzTraP2 interpolated the bands from 325 k-points that symmetry leaves distinct, and misses further points near the edges by about 2 meV. As a check, the sums were repeated with those further points in the interpolation, with other random shifts. That changes the given tables of Seebeck coefficients and conductivities by 1% or less, with a coefficient's size taken as at least 86 μV/K and at most 500.", "The highest power factor is sought among the dopings of 10¹⁷ to 10²¹ per cm³ that give the coefficient the carriers' own sign, and leave the Fermi level within 0.5 eV of the gap. At 600 and 900 K it is still rising at one of those limits."]}, "run_times": {"this_property": ["r²SCAN+SOC single point with band energies, 4 runs (6 atoms, 120 k-points): from 8 s (bands at 96 k-points) to 12 s (bands at 150 k-points) on 16 vCPUs (AMD EPYC), summing to 39 s.", "r²SCAN+SOC single point with band energies, 4 runs (6 atoms, 120 k-points): from 9 s (bands at 4 k-points) to 17 s (bands at 50 k-points) on 4 vCPUs (AMD EPYC), summing to 49 s.", "Gaussian-process model of a hybrid's correction to the bands, 5 runs: 2 to 3 s each on 4 vCPUs (AMD EPYC), summing to 11 s.", "HSE06+SOC single point with band energies, 8 runs (6 atoms, 108 k-points, light settings): from 48 s (bands at 17 k-points) to 8.3 min (bands at 200 k-points) on 16 vCPUs, summing to 25 min.", "BoltzTraP2, band interpolation and Boltzmann transport, 2 runs (6 atoms, 8 bands): 43 s (365 irreducible k-points) and 50 s (325 irreducible k-points) on 4 vCPUs (Intel Xeon).", "BoltzTraP2, band interpolation and search for valleys (6 atoms, 8 bands, 325 irreducible k-points): 21 s on 4 vCPUs (Intel Xeon).", "Together these used 7.0 vCPU-hours."]}}